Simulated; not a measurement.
{"formula": "Fe2InO4", "space_group": "P2/c", "property": "relaxed structure and formation energy", "method": {"name": "r²SCAN", "program": "dft", "known_error": "On oxides and halides in our tests, it missed measured formation enthalpies by 0.07 eV per atom and volumes by 1% on average. Its competing phases and elements may have used any of our builds. Put on one zero, their energies agreed within 0.13 meV per atom in nine of ten, but about one magnetic run in fifty ended in another state."}, "notes": ["A learned potential took the relaxation's first steps, and DFT finished it. No distortion of lower symmetry was looked for, except any that an order of spins or orbitals brings, so the crystal may be unstable against one.", "The hull is built from a list of measured and predicted phases of these elements, in the same method. Most of those were relaxed by a learned potential and then loosely by DFT, which in a few left the potential's cell as it was.", "In our tests the cohesive energies of 22 transition metals missed by 0.4 eV per atom on average, and a compound carries its elements' errors in proportion.", "A label such as O1 counts that element's sites, in the structure's order.", "The crystal's structure is within 0.1 Å of space group C2/m.", "Its gap is called direct or indirect in the zone of the magnetic cell, which is twice as large as the crystal's primitive cell and folds its bands.", "r²SCAN can choose the wrong magnetic order, or give one to a crystal that really has none.", "r²SCAN puts the magnetic metals Cr, Fe and Co too low in energy beside many of their compounds, so this crystal's energy above the hull may be too high."], "caution": "Some of these results are doubtful; see the notes after them.", "values": {"formation_energy_eV_per_atom": -1.643, "energy_above_hull_meV_per_atom": 42, "cohesive_energy_eV_per_atom": 4.94, "band_gap_eV": 0.32, "gap_is_direct": false, "least_direct_gap_eV": 0.47, "density_g_per_cm3": 5.85, "volume_Å3_per_atom": 11.79, "magnetic_order": "antiferromagnetic", "kind_of_order_is_decided_in_this_method": true, "net_moment_μB_per_formula_unit": 0.0, "dimensions_of_bonding": 3, "is_polar": false, "nearest_neighbours_Å": {"Fe–O": 1.93, "In–O": 2.19}, "neighbours": {"Fe": "5 O at 1.93 to 2.19 Å [FeO₅ trigonal bipyramid]", "In": "6 O (2 at 2.19 and 4 at 2.21 Å) [InO₆ octahedron, angles 80 to 100°]", "O1": "1 Fe at 2.00 Å and 3 In (1 at 2.19 and 2 at 2.21 Å)", "O2": "4 Fe at 1.93 to 2.19 Å"}, "shortest_distances_of_other_pairs_Å": {"Fe–Fe": 2.96, "In–In": 3.33, "Fe–In": 3.57}, "lowest_mixture_of_other_formulas": [{"formula": "Fe3O4", "space_group": "Fd-3m", "share_of_atoms": 0.625, "formation_energy_eV_per_atom": -1.639, "structure_is_from": "the Materials Project"}, {"formula": "In2O3", "space_group": "Ia-3", "share_of_atoms": 0.357, "formation_energy_eV_per_atom": -1.851, "structure_is_from": "the Materials Project"}, {"formula": "Fe", "share_of_atoms": 0.018}], "energy_above_that_mixture_meV_per_atom": 42}, "structure": {"cell": {"a": 8.701, "b": 3.394, "c": 5.735, "beta": 103.06}, "sites": [["Fe", "4g", 0.3596, 0.2457, 0.0477], ["In", "2e", 0, 0.2509, 0.25], ["O", "4g", 0.1241, 0.2489, 0.9586], ["O", "4g", 0.3829, 0.2572, 0.3955]], "relaxed_in": "r²SCAN", "before_relaxation": {"source": "a calculated one from the Materials Project", "space_group": "R-3m", "cell": {"a": 3.402, "c": 26.077}, "sites": [["Fe", "6c", 0, 0, 0.2149], ["In", "3a", 0, 0, 0], ["O", "6c", 0, 0, 0.1294], ["O", "6c", 0, 0, 0.2922]]}}, "notes_on_the_results": {"notes": ["The crystal's relaxation began in space group R-3m with 7 atoms in the primitive cell, and didn't keep that symmetry.", "Through its 5 O, Fe shares edges with 3 Fe, and corners with 6 Fe (Fe–O–Fe 116 to 122°) and 3 In. Through its 6 O, In shares edges with 6 In, and corners with 6 Fe.", "The formation energy is relative to ferromagnetic bcc Fe, tetragonal In and O₂ molecules.", "No other structure of this formula was found to lie lower.", "Without a U, the gap in r²SCAN of a compound with moments on an open d shell can be several times too narrow."]}, "run_times": {"relaxation_and_ground_state": ["r²SCAN single point, 7 runs: from 3 s (7 atoms, 121 k-points, spin-polarised) to 18 s (14 atoms, 196 k-points, spin-polarised, light settings) on 4 vCPUs, summing to 61 s.", "r²SCAN single point, 8 runs (spin-polarised): from 5 s (14 atoms, 196 k-points, light settings) to 20 s (14 atoms, 784 k-points) on 16 vCPUs (AMD EPYC), summing to 84 s.", "r²SCAN single point, 4 runs (spin-polarised): from 3 s (28 atoms, 128 k-points, light settings) to 4 s (28 atoms, 392 k-points) on one H100 GPU, summing to 14 s.", "r²SCAN relaxation, 4 runs (spin-polarised): from 15 s (7 atoms, 578 k-points, 6 steps) to 51 s (28 atoms, 60 k-points, 6 steps) on 4 vCPUs, summing to 2.5 min.", "r²SCAN single point, 2 runs (spin-polarised, light settings): 16 s (7 atoms, 432 k-points) and 56 s (14 atoms, 196 k-points) on 4 vCPUs (Intel Xeon 6975P-C).", "r²SCAN single point with band energies (28 atoms, 392 k-points, bands at 139 k-points, spin-polarised): 5 s on one H100 GPU.", "r²SCAN single point with band energies (28 atoms, 392 k-points, bands at 35 k-points, spin-polarised): 62 s on 16 vCPUs (AMD EPYC).", "Together these used 58 vCPU-minutes and 18 s of an H100."]}}